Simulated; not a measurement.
{"material": "amorphous Hf₅₀Si₅₀ oxynitride with 50% N", "nominal_atomic_percent": {"Hf": 19.23, "N": 30.77, "O": 30.77, "Si": 19.23}, "how_its_cells_were_made": "The learned potential PET-MAD-S 1.6 cooled 6 melts of about 104 atoms (starting temperature 4100 to 4500 K) at 91 to 99 K/ps, with its pressure corrected to DFT's, to 45% of their starting temperature, and then to 300 K in a few ps. VASP, in r²SCAN+rVV10 without spin, then relaxed each glass's atoms and volume at 0 K. Springs kept the hot anions from pairing. So fast a quench leaves more disorder than a real glass has, and the composition may really crystallise or unmix.", "cell": "Number 1 of 6. One cell's values scatter about the glass's.", "atoms_in_the_cell": {"Hf": 20, "N": 32, "O": 32, "Si": 20}, "structure": {"method": "A learned potential's quench, last relaxed in r²SCAN+rVV10 by our DFT code.", "cubic_cell_side_angstrom": 10.798, "positions_angstrom": {"Hf": [[3.44, 7.37, 7.12], [2.88, 1.4, 4.1], [0.34, 3.63, 3.9], [3.07, 5.57, 4.29], [6.42, 6.65, 8.63], [1.73, 5.05, 9.51], [9.65, 6.52, 9.44], [0.63, 7.67, 3.95], [3.3, 0.16, 9.69], [5.01, 3.77, 8.95], [10.46, 9.56, 10.78], [2.73, 2.82, 0.85], [8.35, 7.72, 1.91], [2.65, 8.65, 1.6], [2.54, 2.74, 6.9], [8.51, 5.39, 4.4], [6.12, 1.15, 10.55], [0.12, 1.82, 9.18], [6.77, 9.76, 8.16], [5.26, 1.22, 6.37]], "N": [[7.58, 7.15, 5.39], [4.92, 3.18, 6.89], [4.74, 10.1, 0.32], [1.98, 6.29, 6.0], [4.65, 5.75, 9.42], [0.48, 2.53, 7.14], [3.03, 8.95, 5.73], [0.14, 5.34, 8.06], [2.83, 9.39, 8.18], [8.82, 9.43, 6.94], [1.76, 9.49, 10.57], [10.19, 4.64, 5.74], [0.69, 10.49, 6.7], [3.65, 2.73, 2.69], [6.75, 10.74, 6.34], [10.33, 7.39, 5.89], [2.82, 7.61, 3.48], [0.97, 1.64, 4.58], [3.59, 10.21, 3.12], [4.23, 2.27, 10.23], [8.36, 7.11, 8.05], [1.25, 5.37, 3.12], [9.23, 1.24, 5.85], [5.63, 8.04, 7.29], [3.23, 0.83, 6.19], [4.83, 6.01, 5.93], [0.05, 8.41, 8.79], [0.92, 7.64, 1.64], [5.71, 1.12, 1.83], [9.33, 3.17, 8.63], [4.16, 7.57, 0.75], [2.7, 5.19, 0.66]], "O": [[9.13, 2.8, 0.47], [0.24, 9.64, 3.67], [7.45, 10.72, 9.8], [6.29, 8.24, 9.88], [2.84, 0.74, 1.04], [7.36, 5.95, 2.62], [2.56, 3.65, 5.11], [4.76, 5.49, 3.29], [6.56, 4.81, 7.76], [5.52, 5.13, 0.87], [0.72, 2.77, 1.94], [1.19, 3.19, 10.21], [5.32, 8.37, 4.48], [9.31, 9.59, 1.79], [6.86, 2.96, 9.89], [8.45, 10.03, 4.21], [6.41, 3.53, 2.7], [9.58, 6.99, 3.32], [2.96, 4.03, 8.33], [6.96, 4.38, 5.2], [10.74, 0.81, 0.38], [2.03, 1.28, 8.68], [8.23, 5.2, 10.14], [0.24, 5.64, 0.13], [10.06, 10.74, 9.01], [9.37, 4.0, 3.25], [9.14, 7.83, 0.1], [6.57, 8.51, 1.68], [2.31, 7.01, 8.94], [5.19, 1.72, 4.44], [9.6, 1.15, 2.7], [5.16, 0.32, 8.52]], "Si": [[5.51, 8.58, 0.47], [1.22, 5.96, 1.47], [0.36, 6.02, 6.44], [5.94, 7.42, 5.67], [4.31, 0.18, 1.74], [10.19, 3.86, 7.32], [2.39, 10.17, 6.69], [5.8, 4.58, 6.3], [9.66, 10.39, 3.19], [6.01, 5.07, 2.41], [5.32, 2.36, 2.92], [4.22, 5.95, 0.27], [10.19, 1.97, 1.42], [1.73, 8.54, 9.16], [0.06, 1.2, 5.96], [3.77, 8.82, 4.22], [8.39, 3.59, 9.98], [8.32, 10.68, 5.74], [10.34, 9.7, 7.73], [8.75, 7.71, 6.49]]}}, "density": {"method": "The volume that VASP's r²SCAN+rVV10 gave after the learned potential's quench.", "known_error": "It was 4% from the measured density (root mean square) in 45 oxide glasses and dense films.", "g_per_cm3": 6.72}, "thermal_conductivity": {"method": "Calculated by the harmonic theory of Allen and Feldman, in r²SCAN+rVV10 without spin, by our plane-wave PAW DFT code. That relaxed the cell's atoms again at its volume, to 0.003 eV/Å, and found its force constants by perturbation theory, at 500 eV and Γ. They were interpolated to 4×4×4 wavevectors, with the long-ranged forces of the Born charges. A mode's diffusivity sums its couplings to the others by the heat flux, and we gave that sum's delta function a Gaussian's standard deviation of 1.4 meV, which is four spacings of the lower half of the modes. The modes have Bose–Einstein statistics, and the structure is frozen at every temperature. Anharmonicity, the long free paths of sound waves, any electrons' heat and a film's interfaces are left out.", "known_error": "It usually reads low, and it failed its check on films. For about 55 bulk oxide glasses at room temperature, it gave a median 0.8 of the measured value, and 0.65 to 1.1 for eight in ten. About a quarter of those were measured as diffusivities, which we multiplied by our own heat capacities. For 19 oxide and nitride films the median was 0.8 too, but that range was 0.5 to 1.6, and it predicted the changes between one laboratory's films no better than assuming none. In–Zn and In–Ga–Zn oxides read 0.45 to 0.75, and no oxide of Hf or Zr could be checked. Other temperatures are nearly unchecked, and the cold values can be much lower still, as Si₃N₄'s was at 100 K.", "at_300_k_w_per_m_k": 0.69, "along_x_y_and_z_at_300_k_w_per_m_k": [0.628, 0.722, 0.719], "by_temperature_w_per_m_k": {"100 K": 0.303, "150 K": 0.432, "200 K": 0.539, "250 K": 0.624, "300 K": 0.69, "400 K": 0.779, "500 K": 0.834, "600 K": 0.869}}, "dielectric_response": {"method": "Perturbation theory in r²SCAN+rVV10 by our DFT code, on a shifted 2×2×2 mesh, with the ions' part from the harmonic modes at Γ. One soft mode can dominate that part in a cell.", "known_error": "These weren't themselves checked against measurements. In 356 oxide cells both constants were a median 2% above those of a method in VASP, whose static constant erred by about 25% against measured oxides. That one was 1.6 to 1.8 times too high for five of nine films with much La or Zr, and only 0.4 to 0.6 of the four highest measured constants, those of Nb₂O₅, SrTa₂O₆, LaLuO₃ and a bismuth borate.", "electronic_dielectric_constant": 4.57, "static_dielectric_constant": 16.1, "mean_born_charges_e": {"Hf": 4.75, "N": -2.76, "O": -2.34, "Si": 3.41}}, "run_times": ["r²SCAN+rVV10 relaxation, perturbation theory with a field and Allen–Feldman sums in our DFT code (104 atoms): 764 s on 16 vCPUs (AMD EPYC)."]}